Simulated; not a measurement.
{"formula": "Zr3RuRh2Ga3", "space_group": "P-62m", "property": "relaxed structure and formation energy", "method": {"name": "r²SCAN", "program": "dft", "known_error": "On alloys and other crystals with few anions or none in our tests, it missed measured formation enthalpies by 0.05 eV per atom and volumes by 1.5% on average. Its competing phases and elements may have used any of our builds. Put on one zero, their energies agreed within 0.13 meV per atom in nine of ten, but about one magnetic run in fifty ended in another state."}, "notes": ["A learned potential took the relaxation's first steps, and DFT finished it. No distortion of lower symmetry was looked for, except any that an order of spins or orbitals brings, so the crystal may be unstable against one.", "The hull is built from a list of measured and predicted phases of these elements, in the same method. Most of those were relaxed by a learned potential and then loosely by DFT, which in a few left the potential's cell as it was.", "In our tests the cohesive energies of 22 transition metals missed by 0.4 eV per atom on average, and a compound carries its elements' errors in proportion.", "The states at the Fermi level are averaged over about 0.1 eV.", "Our list of phases has no other structure of this formula, so none was compared."], "structure": {"cell": {"a": 7.31, "c": 3.265}, "sites": [["Zr", "3f", 0.3884, 0, 0], ["Ru", "1a", 0, 0, 0], ["Rh", "2d", "1/3", "2/3", 0.5], ["Ga", "3g", 0.7229, 0, 0.5]], "relaxed_in": "r²SCAN", "before_relaxation": {"source": "a calculated one from the Open Quantum Materials Database", "space_group": "P-62m", "cell": {"a": 7.338, "c": 3.327}, "sites": [["Zr", "3f", 0.393, 0, 0], ["Ru", "1a", 0, 0, 0], ["Rh", "2d", "1/3", "2/3", 0.5], ["Ga", "3g", 0.7261, 0, 0.5]]}}, "values": {"formation_energy_eV_per_atom": -0.823, "energy_above_hull_meV_per_atom": 13, "cohesive_energy_eV_per_atom": 5.57, "band_gap_eV": 0.0, "states_at_fermi_level_per_eV_per_atom": 0.54, "unenhanced_sommerfeld_coefficient_mJ_per_K2_per_mol_of_atoms": 1.28, "density_g_per_cm3": 8.68, "volume_Å3_per_atom": 16.79, "magnetic_order": "none", "dimensions_of_bonding": 3, "is_polar": false, "nearest_neighbours_Å": {"Ru–Ga": 2.6, "Rh–Ga": 2.67, "Zr–Rh": 2.79}, "neighbours": {"Zr": "4 Rh at 2.79 Å, 1 Ru at 2.84 Å, 6 Ga (2 at 2.94 and 4 at 3.01 Å) and 2 Zr at 3.27 Å", "Ru": "6 Ga at 2.60 Å and 3 Zr at 2.84 Å", "Rh": "3 Ga at 2.67 Å, 6 Zr at 2.79 Å and 2 Rh at 3.27 Å", "Ga": "2 Ru at 2.60 Å, 2 Rh at 2.67 Å, 6 Zr (2 at 2.94 and 4 at 3.01 Å) and 2 Ga at 3.27 Å"}, "shortest_distances_of_other_pairs_Å": {"Ru–Ru": 3.27}, "lowest_mixture_of_other_formulas": [{"formula": "ZrRhGa", "space_group": "P-62m", "share_of_atoms": 0.667, "formation_energy_eV_per_atom": -0.9, "structure_is_from": "the Materials Project"}, {"formula": "ZrRuGa", "space_group": "P-62m", "share_of_atoms": 0.333, "formation_energy_eV_per_atom": -0.709, "structure_is_by_analogy": true}], "energy_above_that_mixture_meV_per_atom": 13}, "notes_on_the_results": {"notes": ["The formation energy is relative to ω-Zr (lower in r²SCAN than its usual form), hcp Ru, fcc Rh and α-Ga.", "No lower state came from starting with parallel or opposed spins."]}, "run_times": {"relaxation_and_ground_state": ["The learned potential PET-MAD, first guess at the structure, which DFT may not use (9 atoms): 13 s on 4 vCPUs (AMD EPYC).", "r²SCAN single point, 11 runs: from 10 s (9 atoms, 275 k-points, light settings) to 34 s (18 atoms, 150 k-points, spin-polarised, light settings) on 4 vCPUs (AMD EPYC), summing to 3.0 min.", "r²SCAN single point, 3 runs (18 atoms, spin-polarised, light settings): from 24 s to 32 s (both of those: 198 k-points) on 16 vCPUs (AMD EPYC), summing to 85 s.", "r²SCAN relaxation (9 atoms, 275 k-points, 5 steps): 18 s on 4 vCPUs (AMD EPYC).", "r²SCAN single point with band energies (9 atoms, 432 k-points, bands at 144 k-points): 11 s on 16 vCPUs (AMD EPYC).", "Together these used 40 vCPU-minutes."]}}